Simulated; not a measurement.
{"series": "dissociative adsorption, as the face changes (reaction: SbH₃(g) → SbH₂* + H*; crystal: GaAs; cover of the other sites: none)", "what_changes": "the face", "about": "These values are gathered from the members' own records, and the series may have further members that aren't given here. A pair of members is compared in the methods that have both. The methods disagree on it if two put it in opposite orders, each by more than any stated margin, and it's otherwise too close to tell if one is within that margin. Signs are counted likewise. A percentage is null where the mean size is within the margin. Agreement between methods doesn't show that they're right.", "quantities": [{"quantity": "the barrier from the lowest earlier minimum on the surface to the saddle, in eV", "methods_and_checks": ["Plane-wave PAW DFT on slabs in the DFT code, with no zero-point terms. A learned potential proposed the structures, r²SCAN+rVV10 converged them, and any other method is a single point on those. This sort of step missed our check against measurements. Against 3 measured activation energies of hydrides' and HCl's sticking on Si(001) and Ge(001), with zero-point terms added and the lowest of our mechanisms for each, r²SCAN+rVV10 was off by 0.33 eV on average (98% of their mean size), and too low in each. On the same structures the error was 0.26 eV (77%) in HSE06-D3(BJ), 0.21 eV (62%) in rev-vdW-DF2, 0.19 eV (57%) in RPBE. An apparent activation energy of sticking is only a rough measure of the saddle's energy from the gas. RPBE has no dispersion term, so can put a state that dispersion binds, as it does a large adsorbed molecule, far too high. The methods' agreement is therefore also counted without it."], "members": [{"member": "(001)-c(4×4)β, at the two atoms of one dimer (bare As and bare As)", "note": "Its own record lists a doubt. ", "r²SCAN+rVV10": 1.37, "HSE06-D3(BJ)": 1.45, "rev-vdW-DF2": 1.25, "RPBE": 1.25}, {"member": "(110), at two bonded surface atoms (bare Ga and bare As)", "note": "Its reaction energy is for the product in which SbH₂ goes to the As atom and H to the Ga atom, and its other values are for a path on which SbH₂ goes to the Ga atom and H to the As atom.", "r²SCAN+rVV10": 0.97, "HSE06-D3(BJ)": 1.04, "rev-vdW-DF2": 0.87, "RPBE": 0.91, "ωB97M-V": 1.29}], "agreement": {"margin": 0.03, "all methods but RPBE": {"on_each_member's_sign": {"agree": 2, "disagree": 0}, "on_each_pair's_order": {"agree": 1, "disagree": 0}}, "all methods": {"on_each_member's_sign": {"agree": 2, "disagree": 0}, "on_each_pair's_order": {"agree": 1, "disagree": 0}}, "HSE06-D3(BJ) against r²SCAN+rVV10": {"on_each_member's_sign": {"agree": 2, "disagree": 0}, "on_each_pair's_order": {"agree": 1, "disagree": 0}, "mean_difference": 0.075, "mean_absolute_difference_as_percent_of_the_mean_size": 6.4, "mean_absolute_difference_in_changes_between_members_as_percent_of_their_mean_size": 2.5}, "rev-vdW-DF2 against r²SCAN+rVV10": {"on_each_member's_sign": {"agree": 2, "disagree": 0}, "on_each_pair's_order": {"agree": 1, "disagree": 0}, "mean_difference": -0.11, "mean_absolute_difference_as_percent_of_the_mean_size": 9.4, "mean_absolute_difference_in_changes_between_members_as_percent_of_their_mean_size": 5.0}, "RPBE against r²SCAN+rVV10": {"on_each_member's_sign": {"agree": 2, "disagree": 0}, "on_each_pair's_order": {"agree": 1, "disagree": 0}, "mean_difference": -0.09, "mean_absolute_difference_as_percent_of_the_mean_size": 7.7, "mean_absolute_difference_in_changes_between_members_as_percent_of_their_mean_size": 15.0}}}, {"quantity": "the largest rise on the whole way from the reactants to the products, any desorption included, in eV", "methods_and_checks": ["Plane-wave PAW DFT on slabs in the DFT code, with no zero-point terms. A learned potential proposed the structures, r²SCAN+rVV10 converged them, and any other method is a single point on those. This sort of step missed our check against measurements. Against 3 measured activation energies of hydrides' and HCl's sticking on Si(001) and Ge(001), with zero-point terms added and the lowest of our mechanisms for each, r²SCAN+rVV10 was off by 0.33 eV on average (98% of their mean size), and too low in each. On the same structures the error was 0.26 eV (77%) in HSE06-D3(BJ), 0.21 eV (62%) in rev-vdW-DF2, 0.19 eV (57%) in RPBE. An apparent activation energy of sticking is only a rough measure of the saddle's energy from the gas. RPBE has no dispersion term, so can put a state that dispersion binds, as it does a large adsorbed molecule, far too high. The methods' agreement is therefore also counted without it."], "members": [{"member": "(001)-c(4×4)β, at the two atoms of one dimer (bare As and bare As)", "note": "Its own record lists a doubt. ", "r²SCAN+rVV10": 1.37, "HSE06-D3(BJ)": 1.45, "rev-vdW-DF2": 1.25, "RPBE": 1.41}, {"member": "(110), at two bonded surface atoms (bare Ga and bare As)", "note": "Its reaction energy is for the product in which SbH₂ goes to the As atom and H to the Ga atom, and its other values are for a path on which SbH₂ goes to the Ga atom and H to the As atom.", "r²SCAN+rVV10": 0.97, "HSE06-D3(BJ)": 1.04, "rev-vdW-DF2": 0.87, "RPBE": 0.91, "ωB97M-V": 1.29}], "agreement": {"margin": 0.03, "all methods but RPBE": {"on_each_member's_sign": {"agree": 2, "disagree": 0}, "on_each_pair's_order": {"agree": 1, "disagree": 0}}, "all methods": {"on_each_member's_sign": {"agree": 2, "disagree": 0}, "on_each_pair's_order": {"agree": 1, "disagree": 0}}, "HSE06-D3(BJ) against r²SCAN+rVV10": {"on_each_member's_sign": {"agree": 2, "disagree": 0}, "on_each_pair's_order": {"agree": 1, "disagree": 0}, "mean_difference": 0.075, "mean_absolute_difference_as_percent_of_the_mean_size": 6.4, "mean_absolute_difference_in_changes_between_members_as_percent_of_their_mean_size": 2.5}, "rev-vdW-DF2 against r²SCAN+rVV10": {"on_each_member's_sign": {"agree": 2, "disagree": 0}, "on_each_pair's_order": {"agree": 1, "disagree": 0}, "mean_difference": -0.11, "mean_absolute_difference_as_percent_of_the_mean_size": 9.4, "mean_absolute_difference_in_changes_between_members_as_percent_of_their_mean_size": 5.0}, "RPBE against r²SCAN+rVV10": {"on_each_member's_sign": {"agree": 2, "disagree": 0}, "on_each_pair's_order": {"agree": 1, "disagree": 0}, "mean_difference": -0.01, "mean_absolute_difference_as_percent_of_the_mean_size": 4.3, "mean_absolute_difference_in_changes_between_members_as_percent_of_their_mean_size": 25.0}}}, {"quantity": "the saddle's energy from the gas, in eV", "methods_and_checks": ["Plane-wave PAW DFT on slabs in the DFT code, with no zero-point terms. A learned potential proposed the structures, r²SCAN+rVV10 converged them, and any other method is a single point on those. This sort of step missed our check against measurements. Against 3 measured activation energies of hydrides' and HCl's sticking on Si(001) and Ge(001), with zero-point terms added and the lowest of our mechanisms for each, r²SCAN+rVV10 was off by 0.33 eV on average (98% of their mean size), and too low in each. On the same structures the error was 0.26 eV (77%) in HSE06-D3(BJ), 0.21 eV (62%) in rev-vdW-DF2, 0.19 eV (57%) in RPBE. An apparent activation energy of sticking is only a rough measure of the saddle's energy from the gas. RPBE has no dispersion term, so can put a state that dispersion binds, as it does a large adsorbed molecule, far too high. The methods' agreement is therefore also counted without it."], "members": [{"member": "(001)-c(4×4)β, at the two atoms of one dimer (bare As and bare As)", "note": "Its own record lists a doubt. ", "r²SCAN+rVV10": 1.05, "HSE06-D3(BJ)": 0.92, "rev-vdW-DF2": 0.97, "RPBE": 1.41}, {"member": "(110), at two bonded surface atoms (bare Ga and bare As)", "note": "Its reaction energy is for the product in which SbH₂ goes to the As atom and H to the Ga atom, and its other values are for a path on which SbH₂ goes to the Ga atom and H to the As atom.", "r²SCAN+rVV10": 0.3, "HSE06-D3(BJ)": 0.15, "rev-vdW-DF2": 0.35, "RPBE": 0.88, "ωB97M-V": 0.59}], "agreement": {"margin": 0.03, "all methods but RPBE": {"on_each_member's_sign": {"agree": 2, "disagree": 0}, "on_each_pair's_order": {"agree": 1, "disagree": 0}}, "all methods": {"on_each_member's_sign": {"agree": 2, "disagree": 0}, "on_each_pair's_order": {"agree": 1, "disagree": 0}}, "HSE06-D3(BJ) against r²SCAN+rVV10": {"on_each_member's_sign": {"agree": 2, "disagree": 0}, "on_each_pair's_order": {"agree": 1, "disagree": 0}, "mean_difference": -0.14, "mean_absolute_difference_as_percent_of_the_mean_size": 20.7, "mean_absolute_difference_in_changes_between_members_as_percent_of_their_mean_size": 2.7}, "rev-vdW-DF2 against r²SCAN+rVV10": {"on_each_member's_sign": {"agree": 2, "disagree": 0}, "on_each_pair's_order": {"agree": 1, "disagree": 0}, "mean_difference": -0.015, "mean_absolute_difference_as_percent_of_the_mean_size": 9.6, "mean_absolute_difference_in_changes_between_members_as_percent_of_their_mean_size": 17.3}, "RPBE against r²SCAN+rVV10": {"on_each_member's_sign": {"agree": 2, "disagree": 0}, "on_each_pair's_order": {"agree": 1, "disagree": 0}, "mean_difference": 0.47, "mean_absolute_difference_as_percent_of_the_mean_size": 69.6, "mean_absolute_difference_in_changes_between_members_as_percent_of_their_mean_size": 29.3}}}, {"quantity": "the adsorption energy, in eV", "methods_and_checks": ["Plane-wave PAW DFT on slabs in the DFT code, with no zero-point terms. A learned potential proposed the structures, r²SCAN+rVV10 converged them, and any other method is a single point on those. This sort of step missed our check against measurements. Against 3 measured activation energies of hydrides' and HCl's sticking on Si(001) and Ge(001), with zero-point terms added and the lowest of our mechanisms for each, r²SCAN+rVV10 was off by 0.33 eV on average (98% of their mean size), and too low in each. On the same structures the error was 0.26 eV (77%) in HSE06-D3(BJ), 0.21 eV (62%) in rev-vdW-DF2, 0.19 eV (57%) in RPBE. An apparent activation energy of sticking is only a rough measure of the saddle's energy from the gas. RPBE has no dispersion term, so can put a state that dispersion binds, as it does a large adsorbed molecule, far too high. The methods' agreement is therefore also counted without it."], "members": [{"member": "(001)-c(4×4)β, at the two atoms of one dimer (bare As and bare As)", "note": "Its own record lists a doubt. ", "r²SCAN+rVV10": -0.32, "HSE06-D3(BJ)": -0.53, "rev-vdW-DF2": -0.29, "RPBE": 0.15}, {"member": "(110), at two bonded surface atoms (bare Ga and bare As)", "note": "Its reaction energy is for the product in which SbH₂ goes to the As atom and H to the Ga atom, and its other values are for a path on which SbH₂ goes to the Ga atom and H to the As atom.", "r²SCAN+rVV10": -0.67, "HSE06-D3(BJ)": -0.9, "rev-vdW-DF2": -0.51, "RPBE": -0.02, "ωB97M-V": -0.69}], "agreement": {"margin": 0.03, "all methods but RPBE": {"on_each_member's_sign": {"agree": 2, "disagree": 0}, "on_each_pair's_order": {"agree": 1, "disagree": 0}}, "all methods": {"on_each_member's_sign": {"agree": 0, "disagree": 1, "too_close_to_tell": 1}, "on_each_pair's_order": {"agree": 1, "disagree": 0}}, "HSE06-D3(BJ) against r²SCAN+rVV10": {"on_each_member's_sign": {"agree": 2, "disagree": 0}, "on_each_pair's_order": {"agree": 1, "disagree": 0}, "mean_difference": -0.22, "mean_absolute_difference_as_percent_of_the_mean_size": 44.4, "mean_absolute_difference_in_changes_between_members_as_percent_of_their_mean_size": 5.7}, "rev-vdW-DF2 against r²SCAN+rVV10": {"on_each_member's_sign": {"agree": 2, "disagree": 0}, "on_each_pair's_order": {"agree": 1, "disagree": 0}, "mean_difference": 0.095, "mean_absolute_difference_as_percent_of_the_mean_size": 19.2, "mean_absolute_difference_in_changes_between_members_as_percent_of_their_mean_size": 37.1}, "RPBE against r²SCAN+rVV10": {"on_each_member's_sign": {"agree": 0, "disagree": 1, "too_close_to_tell": 1}, "on_each_pair's_order": {"agree": 1, "disagree": 0}, "mean_difference": 0.56, "mean_absolute_difference_as_percent_of_the_mean_size": 113.1, "mean_absolute_difference_in_changes_between_members_as_percent_of_their_mean_size": 51.4}}}, {"quantity": "the reaction energy, in eV", "methods_and_checks": ["Plane-wave PAW DFT on slabs in the DFT code, with no zero-point terms. A learned potential proposed the structures, r²SCAN+rVV10 converged them, and any other method is a single point on those. This sort of step missed our check against measurements. Against 3 measured activation energies of hydrides' and HCl's sticking on Si(001) and Ge(001), with zero-point terms added and the lowest of our mechanisms for each, r²SCAN+rVV10 was off by 0.33 eV on average (98% of their mean size), and too low in each. On the same structures the error was 0.26 eV (77%) in HSE06-D3(BJ), 0.21 eV (62%) in rev-vdW-DF2, 0.19 eV (57%) in RPBE. An apparent activation energy of sticking is only a rough measure of the saddle's energy from the gas. RPBE has no dispersion term, so can put a state that dispersion binds, as it does a large adsorbed molecule, far too high. The methods' agreement is therefore also counted without it."], "members": [{"member": "(001)-c(4×4)β, at the two atoms of one dimer (bare As and bare As)", "note": "Its own record lists a doubt. ", "r²SCAN+rVV10": -0.74, "HSE06-D3(BJ)": -1.01, "rev-vdW-DF2": -0.59, "RPBE": -0.04}, {"member": "(110), at two bonded surface atoms (bare Ga and bare As)", "note": "Its reaction energy is for the product in which SbH₂ goes to the As atom and H to the Ga atom, and its other values are for a path on which SbH₂ goes to the Ga atom and H to the As atom.", "r²SCAN+rVV10": -1.04, "HSE06-D3(BJ)": -1.25, "rev-vdW-DF2": -0.88, "RPBE": -0.25, "ωB97M-V": -1.03}], "agreement": {"margin": 0.03, "all methods but RPBE": {"on_each_member's_sign": {"agree": 2, "disagree": 0}, "on_each_pair's_order": {"agree": 1, "disagree": 0}}, "all methods": {"on_each_member's_sign": {"agree": 2, "disagree": 0}, "on_each_pair's_order": {"agree": 1, "disagree": 0}}, "HSE06-D3(BJ) against r²SCAN+rVV10": {"on_each_member's_sign": {"agree": 2, "disagree": 0}, "on_each_pair's_order": {"agree": 1, "disagree": 0}, "mean_difference": -0.24, "mean_absolute_difference_as_percent_of_the_mean_size": 27.0, "mean_absolute_difference_in_changes_between_members_as_percent_of_their_mean_size": 20.0}, "rev-vdW-DF2 against r²SCAN+rVV10": {"on_each_member's_sign": {"agree": 2, "disagree": 0}, "on_each_pair's_order": {"agree": 1, "disagree": 0}, "mean_difference": 0.155, "mean_absolute_difference_as_percent_of_the_mean_size": 17.4, "mean_absolute_difference_in_changes_between_members_as_percent_of_their_mean_size": 3.3}, "RPBE against r²SCAN+rVV10": {"on_each_member's_sign": {"agree": 2, "disagree": 0}, "on_each_pair's_order": {"agree": 1, "disagree": 0}, "mean_difference": 0.745, "mean_absolute_difference_as_percent_of_the_mean_size": 83.7, "mean_absolute_difference_in_changes_between_members_as_percent_of_their_mean_size": 30.0}}}]}